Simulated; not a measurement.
{"material": "amorphous SiO₂/largely crystalline HfO₂ with an oxide layer of Tb, at 10.9×10¹⁴ cations/cm²", "family": "thinner and thicker dipole layers between amorphous silica and largely crystalline hafnia", "design": {"dopant": "Tb", "codopant": null, "share": 50, "cations": 12}, "added_cations_1e14_per_cm2": {"Tb": 10.88}, "method": "Learned potentials made this structure. NEP89 quenched the two films, and PET-MAD relaxed them, and then, with every mass set to 25 u, melted the middle of the stack at 5000 K, held it at 3200 K for 4.5 ps, cooled it to 1400 K in 9 ps and then to 100 K, and relaxed it. r²SCAN in our DFT code at 500 eV (PAW, Γ point, dipole correction) then relaxed it for up to 12 steps, towards 0.12 eV/Å. Atoms tagged 0 stayed where the potentials put them, and those tagged 2 moved as one body. The undoped stacks' and crystalline oxides' values were calculated beforehand in our DFT code, with the same PAW files. A threshold shift is the vacuum step of a blank, which is the same stack with a layer of HfO₂, less this stack's. The learned potential is poor for open 4f shells, so it melted Y in place of Tb, and only the DFT relaxation tells the two apart. There Tb is trivalent, with its 4f electrons held in the core, so their levels are left out of the gap. The blank's layer has as many cations as this one. What HSE06 adds to the blank is taken from a blank with eight. No cell was tested for whether bonds still join the silica to the hafnia.", "check_against_measurements": "At this dose the method failed its check. With La, Al and Y, mean shifts from the blank were 0.37 V off, where predicting no shift gives 0.29, though the three came out in the measured order. From the stack with no layer, which wasn't the check's zero, they were 0.20 V off. The measured values were interpolated or scaled from other doses, and the other elements and quantities are unchecked at this one. No measured shift was compared for Tb.", "limits": "There is no silicon channel, gate metal or fixed charge, and the layer was put at the interface by hand. The potentials have no explicit long-range electrostatics. PET-MAD's energies favour large dipoles more than r²SCAN's do, so it probably exaggerates differences between layers. The slab's free faces can set its gap. The melt's height is fixed by an assumed volume for each oxide, which the added thickness mostly repeats.", "note": "This is one small glass. Its step scatters from glass to glass by 0.6 to 1.2 V, depending on the layer, so only the mean of many is a prediction. A state's shares are as our DFT code divides it among the atoms, and another division would give other shares.", "caution": "Some of these results are doubtful; see the notes after them.", "zero_of_the_shifts": "The blank only adds HfO₂ to HfO₂, which should shift nothing, yet its vacuum step lies 0.41 ± 0.05 V from that of the stack with no layer, for an unknown cause. So the zero of these shifts is unsure by about that much, and those from the blank were mostly more negative than the measured ones.", "threshold_shift_of_all_cells_V": {"mean": -0.633, "standard_error": 0.089, "cells": 128, "mean_from_the_stack_with_no_layer": -0.223}, "r2SCAN": {"vacuum_step_hafnia_less_silica_eV": -0.138, "slab_gap_eV": 3.494, "highest_filled_state_shares": {"O": 0.93, "Si": 0.0, "Hf": 0.05, "Tb": 0.01}, "lowest_empty_state_shares": {"O": 0.65, "Si": 0.18, "Hf": 0.03, "Tb": 0.13}, "threshold_shift_V": -2.653, "largest_force_left_eV_per_angstrom": 1.001, "dopants": {"Tb": {"effective_coordination_number": 5.6, "oxygen_bond_angstrom": 2.297, "share_of_its_oxygens_on_Si": 0.38, "share_of_its_oxygens_on_Hf": 0.49}}, "Si_O_Si_bridges": 41, "oxygens_on_one_Si": 13, "O_O_bonds": 0}, "structure_from_the_learned_potentials": {"cell_angstrom": [10.5, 10.5, 31.0], "elements": "O O O O O O Si O O O O Si O Si O O O O O O Si Si O O O Si O O Si Si O O Si O O O Si Si O O O Si O Si O Si O O O O O Si Si Si O O Si Si O Si O Si O Si O O O Si O O O Si O Hf Hf O O Hf O Hf Hf O O Hf O O Hf O O O O O Hf Hf Hf O O O O O O Hf O Hf O O O Hf O Hf O Hf Hf Hf O O Hf O O O O O O Hf O O O O O O O O Hf O O O Hf Hf O O Hf Hf O O O O O O Tb Tb Tb Tb Tb O O Tb O O O O Tb O O O Tb Tb Tb Tb O O O Tb O O", "tags": "011100101001001010101011100101000010110010110100011001110010010011011101122211221122222221111111222122221222111221111121211112221121122121222111111111111111111111111111111111", "positions_angstrom": [[5.513, 0.102, 5.754], [9.713, 0.746, 10.113], [6.664, 6.35, 9.876], [7.375, 8.159, 16.064], [1.048, 9.253, 6.518], [4.401, 6.578, 8.643], [4.308, 3.721, 9.855], [0.268, 1.223, 5.713], [6.388, 10.014, 12.85], [9.171, 1.807, 7.699], [7.974, 6.078, 5.585], [5.242, 2.47, 12.522], [6.774, 4.021, 6.563], [9.333, 6.546, 8.327], [8.583, 10.026, 11.94], [2.059, 8.61, 8.832], [7.918, 4.433, 11.225], [5.366, 3.629, 8.645], [9.269, 6.462, 9.956], [2.837, 3.448, 9.205], [5.446, 7.442, 9.558], [8.251, 4.642, 6.364], [4.078, 5.086, 10.788], [7.708, 6.822, 12.23], [7.068, 2.01, 12.212], [6.03, 10.327, 8.768], [4.247, 4.987, 6.6], [6.51, 0.233, 10.277], [10.263, 1.562, 8.852], [1.869, 8.617, 10.437], [8.074, 7.434, 7.772], [4.642, 2.486, 6.346], [9.298, 1.867, 6.079], [9.106, 3.44, 5.642], [0.373, 0.426, 12.601], [2.879, 0.58, 6.253], [7.169, 0.352, 11.746], [2.662, 5.736, 11.496], [4.71, 0.629, 8.228], [7.489, 8.835, 5.658], [4.427, 1.256, 13.155], [4.408, 0.924, 6.638], [2.119, 7.085, 10.861], [0.676, 2.05, 12.596], [7.22, 0.104, 7.715], [8.267, 3.408, 12.461], [5.75, 8.758, 8.531], [9.016, 5.047, 7.753], [2.831, 7.26, 6.697], [1.632, 2.164, 11.272], [2.775, 9.639, 11.234], [1.318, 0.357, 6.634], [1.547, 7.996, 7.424], [1.53, 3.359, 10.191], [3.211, 5.982, 12.98], [1.48, 4.686, 11.126], [7.268, 7.373, 6.339], [4.265, 6.544, 7.02], [9.736, 8.367, 15.006], [5.257, 3.793, 7.032], [1.049, 0.831, 8.171], [8.972, 8.325, 16.454], [5.643, 7.14, 6.378], [7.098, 10.354, 6.103], [4.823, 2.666, 10.972], [5.004, 7.808, 11.072], [0.276, 7.023, 7.707], [10.101, 10.267, 11.341], [8.025, 4.066, 13.864], [0.218, 3.063, 9.318], [8.124, 0.929, 5.441], [7.96, 6.042, 10.825], [4.194, 4.728, 19.879], [0.352, 1.895, 25.128], [0.352, 7.15, 25.126], [5.605, 3.048, 25.55], [0.178, 10.001, 19.722], [5.749, 3.33, 20.204], [9.106, 8.299, 25.551], [9.103, 9.735, 24.022], [0.442, 0.427, 17.88], [8.824, 9.984, 21.861], [2.097, 8.297, 25.552], [7.352, 7.151, 25.131], [7.352, 0.645, 23.542], [3.851, 0.645, 23.54], [2.102, 4.484, 24.03], [5.603, 8.299, 25.559], [9.103, 5.857, 25.5], [5.679, 7.223, 21.439], [7.753, 2.392, 20.385], [2.322, 9.838, 21.796], [5.521, 8.647, 19.996], [2.084, 9.06, 19.987], [7.187, 0.72, 21.455], [9.143, 7.276, 21.69], [7.356, 3.372, 23.735], [3.852, 5.897, 23.544], [0.355, 5.888, 23.547], [7.239, 10.026, 19.725], [0.354, 3.362, 23.737], [3.852, 7.148, 25.131], [5.599, 0.607, 25.496], [2.101, 9.732, 24.021], [5.433, 7.732, 18.21], [0.352, 8.612, 23.728], [2.105, 5.855, 25.501], [5.604, 4.488, 24.025], [3.908, 10.136, 19.619], [3.669, 0.956, 21.47], [7.224, 4.875, 19.702], [5.602, 9.736, 24.027], [9.106, 4.486, 24.029], [7.413, 6.088, 21.414], [5.601, 9.912, 21.814], [9.021, 4.727, 21.884], [4.146, 1.311, 17.984], [5.556, 1.975, 21.69], [2.1, 3.044, 25.558], [6.007, 2.271, 18.268], [3.853, 3.37, 23.74], [10.494, 4.658, 19.649], [2.071, 5.144, 21.668], [4.012, 5.982, 21.388], [1.207, 0.311, 15.996], [9.101, 0.605, 25.495], [3.853, 8.619, 23.742], [0.352, 0.638, 23.543], [5.728, 4.716, 21.899], [9.483, 1.821, 18.201], [7.351, 5.898, 23.547], [3.799, 2.538, 16.352], [9.115, 8.815, 20.331], [9.103, 3.047, 25.555], [5.6, 5.857, 25.499], [5.119, 10.331, 17.03], [7.353, 1.901, 25.124], [0.137, 5.859, 21.434], [7.351, 8.619, 23.74], [2.101, 0.602, 25.493], [3.851, 1.897, 25.126], [8.861, 3.525, 19.075], [2.24, 2.216, 21.565], [3.442, 7.576, 20.262], [2.768, 6.983, 16.217], [9.426, 7.041, 17.351], [1.431, 2.532, 13.893], [7.306, 1.522, 15.639], [2.2, 3.484, 19.836], [7.135, 6.258, 17.875], [5.392, 5.989, 12.648], [6.935, 3.539, 15.678], [7.322, 0.588, 17.457], [4.05, 2.242, 19.773], [9.183, 9.692, 17.304], [1.02, 6.538, 18.088], [5.563, 7.71, 13.988], [8.222, 4.29, 17.358], [5.365, 3.802, 13.391], [7.583, 7.501, 19.755], [3.514, 4.861, 16.314], [3.318, 9.498, 14.662], [1.56, 8.834, 17.848], [0.64, 7.419, 20.113], [7.673, 8.404, 13.733], [2.86, 1.271, 14.861], [4.843, 8.246, 16.163], [1.506, 8.721, 15.564], [2.041, 1.475, 18.425], [9.706, 2.722, 12.274], [0.28, 8.929, 10.811], [4.298, 9.353, 12.681], [5.606, 5.387, 16.406], [2.157, 4.76, 17.904]]}, "structure_after_r2SCAN": {"cell_angstrom": [10.5, 10.5, 31.0], "elements": "O O O O O O Si O O O O Si O Si O O O O O O Si Si O O O Si O O Si Si O O Si O O O Si Si O O O Si O Si O Si O O O O O Si Si Si O O Si Si O Si O Si O Si O O O Si O O O Si O Hf Hf O O Hf O Hf Hf O O Hf O O Hf O O O O O Hf Hf Hf O O O O O O Hf O Hf O O O Hf O Hf O Hf Hf Hf O O Hf O O O O O O Hf O O O O O O O O Hf O O O Hf Hf O O Hf Hf O O O O O O Tb Tb Tb Tb Tb O O Tb O O O O Tb O O O Tb Tb Tb Tb O O O Tb O O", "tags": "011100101001001010101011100101000010110010110100011001110010010011011101122211221122222221111111222122221222111221111121211112221121122121222111111111111111111111111111111111", "positions_angstrom": [[5.513, 0.102, 5.754], [9.74, 0.785, 10.136], [6.709, 6.319, 9.687], [7.297, 7.605, 15.814], [1.048, 9.253, 6.518], [4.401, 6.578, 8.643], [4.302, 3.711, 9.841], [0.268, 1.223, 5.713], [6.278, 9.927, 12.663], [9.171, 1.807, 7.699], [7.974, 6.078, 5.585], [4.874, 2.171, 12.423], [6.774, 4.021, 6.563], [9.333, 6.546, 8.327], [8.599, 10.085, 11.956], [2.059, 8.61, 8.832], [7.818, 4.323, 11.044], [5.366, 3.629, 8.645], [9.262, 6.422, 9.952], [2.837, 3.448, 9.205], [5.492, 7.414, 9.517], [8.251, 4.642, 6.364], [4.156, 5.053, 10.798], [7.628, 6.656, 12.165], [6.916, 1.946, 12.156], [6.03, 10.327, 8.768], [4.247, 4.987, 6.6], [6.572, 0.262, 10.216], [10.263, 1.562, 8.852], [1.898, 8.708, 10.437], [8.074, 7.434, 7.772], [4.642, 2.486, 6.346], [9.298, 1.867, 6.079], [9.106, 3.44, 5.642], [0.406, 0.604, 12.576], [2.879, 0.58, 6.253], [7.146, 0.329, 11.712], [2.783, 5.766, 11.486], [4.71, 0.629, 8.228], [7.489, 8.835, 5.658], [4.101, 0.882, 12.895], [4.408, 0.924, 6.638], [2.36, 7.308, 11.18], [0.539, 2.263, 12.66], [7.22, 0.104, 7.715], [7.978, 3.353, 12.356], [5.75, 8.758, 8.531], [9.016, 5.047, 7.753], [2.831, 7.26, 6.697], [1.523, 2.503, 11.393], [2.746, 9.853, 11.073], [1.318, 0.357, 6.634], [1.547, 7.996, 7.424], [1.499, 3.513, 10.133], [3.186, 5.638, 13.04], [1.494, 4.972, 10.851], [7.268, 7.373, 6.339], [4.265, 6.544, 7.02], [9.537, 7.926, 14.644], [5.257, 3.793, 7.032], [1.049, 0.831, 8.171], [8.897, 7.671, 16.12], [5.643, 7.14, 6.378], [7.098, 10.354, 6.103], [4.724, 2.536, 10.866], [5.07, 7.768, 10.991], [0.276, 7.023, 7.707], [10.12, 10.331, 11.382], [7.395, 4.073, 13.623], [0.216, 3.083, 9.277], [8.124, 0.929, 5.441], [7.889, 5.958, 10.733], [4.029, 4.128, 19.171], [0.189, 1.31, 24.426], [0.19, 6.565, 24.424], [5.442, 2.463, 24.847], [0.15, 9.523, 19.184], [5.619, 2.779, 19.608], [8.943, 7.715, 24.848], [8.94, 9.15, 23.32], [0.316, -0.124, 17.317], [8.668, 9.382, 21.125], [1.935, 7.713, 24.85], [7.189, 6.566, 24.429], [7.189, 0.061, 22.839], [3.689, 0.061, 22.837], [1.94, 3.899, 23.327], [5.44, 7.714, 24.856], [8.94, 5.272, 24.797], [5.489, 6.642, 20.735], [7.595, 1.822, 19.707], [2.217, 9.228, 21.156], [5.426, 8.11, 19.348], [1.944, 8.464, 19.363], [7.048, 0.14, 20.779], [8.978, 6.696, 21.0], [7.193, 2.787, 23.032], [3.69, 5.312, 22.842], [0.193, 5.304, 22.844], [7.001, 9.501, 19.05], [0.191, 2.778, 23.035], [3.689, 6.563, 24.428], [5.437, 0.023, 24.794], [1.939, 9.148, 23.319], [5.169, 7.002, 17.714], [0.19, 8.028, 23.026], [1.942, 5.271, 24.798], [5.441, 3.904, 23.323], [3.747, 9.542, 18.976], [3.521, 0.361, 20.781], [7.062, 4.331, 19.062], [5.439, 9.151, 23.324], [8.943, 3.901, 23.326], [7.256, 5.561, 20.74], [5.45, 9.338, 21.145], [8.862, 4.149, 21.155], [4.142, 0.694, 17.351], [5.412, 1.402, 21.04], [1.938, 2.46, 24.855], [5.973, 1.697, 17.557], [3.69, 2.786, 23.038], [10.383, 4.108, 18.917], [1.906, 4.529, 20.943], [3.824, 5.38, 20.689], [0.687, -0.263, 15.381], [8.939, 0.02, 24.792], [3.691, 8.034, 23.039], [0.189, 0.054, 22.84], [5.565, 4.137, 21.205], [9.362, 1.268, 17.594], [7.189, 5.313, 22.844], [3.92, 1.967, 15.736], [9.069, 8.215, 19.606], [8.94, 2.462, 24.852], [5.438, 5.272, 24.797], [5.137, 9.672, 16.559], [7.19, 1.317, 24.422], [-0.025, 5.271, 20.734], [7.189, 8.035, 23.038], [1.938, 0.018, 24.791], [3.689, 1.313, 24.423], [8.691, 2.994, 18.422], [2.047, 1.559, 20.703], [3.135, 6.868, 19.563], [2.409, 6.39, 15.697], [9.41, 6.317, 16.804], [1.345, 2.662, 13.986], [7.158, 0.882, 15.041], [2.095, 2.91, 19.006], [6.908, 5.706, 17.205], [5.591, 5.535, 13.114], [6.373, 2.751, 15.389], [7.294, -0.079, 16.913], [3.979, 1.641, 19.083], [9.115, 8.936, 17.126], [1.038, 5.861, 17.457], [5.47, 7.602, 13.809], [7.914, 3.69, 16.745], [4.831, 3.354, 13.466], [7.434, 6.984, 19.062], [3.043, 4.269, 15.077], [3.044, 9.104, 14.361], [1.499, 8.377, 17.221], [0.413, 6.902, 19.45], [7.531, 8.353, 13.567], [2.447, 0.796, 14.613], [4.445, 7.623, 15.782], [1.246, 8.147, 15.005], [2.031, 0.908, 17.431], [9.514, 2.827, 12.452], [0.307, 8.968, 10.891], [4.24, 9.12, 12.474], [5.176, 5.099, 15.505], [1.947, 3.974, 16.924]]}, "notes_on_the_results": {"known_limit": "Where our DFT code holds a lanthanide's 4f shell in the core, it uses pslibrary's PAW files with an added f projector. That projector was set by agreement with VASP, so a repeat in VASP isn't wholly independent. "}, "run_times": ["melt and quench of 2 cells with the learned potential PET-MAD, 64 runs (174 atoms): 2,714 to 5,619 s each on 4 vCPUs (AMD EPYC, Intel Xeon).", "r²SCAN relaxation in our DFT code, 128 runs (174 atoms): 144 to 793 s each on 16 vCPUs (AMD EPYC, Intel Xeon).", "HSE06 single point in our DFT code, 4 runs (174 atoms): 538 to 1,112 s each on 16 vCPUs (AMD EPYC, Intel Xeon)."]}